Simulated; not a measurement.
{"material": "GaSb/CdS₀.₄₃₇₅Te₀.₅₆₂₅ on GaSb(110)", "family": "junctions between semiconductors of different families", "design": {"substrate": "GaSb", "face": "110", "first": "GaSb", "second": "CdS0.4375Te0.5625"}, "junction": "GaSb/CdS₀.₄₃₇₅Te₀.₅₆₂₅ on GaSb(110)", "substrate": "GaSb", "face": "110", "method": "VASP. Each layer is strained to the substrate's lattice and relaxed in r²SCAN+rVV10. Its band edges are HSE06's, plus the shift that spin–orbit coupling gives the valence edge in r²SCAN. A superlattice of the two, relaxed in r²SCAN, lines them up. An alloy's conduction edge is the centre of its lowest unfolded valley. Its valence edge comes from the centre of its cell's three top levels, split again by the standard three-band formula, with its parents' calculated splitting under this strain and the cell's own strength of spin–orbit coupling.", "check_against_measurements": {"summary": "Against 14 measured junctions between families, the barrier for holes missed by 0.38 eV on average and by up to 0.75. Ten have germanium or its tin alloy as one side, six of them from one laboratory, and all ten steps came out too large in size. Only two join a III–V to a II–VI, and both came out about 0.2 eV too small. The other two, with silicon and copper chloride, came out 0.6 eV too small, and silicon-rich layers were left out of these rules after that was seen. Ten were measured on (001), where the offset depends on the interface's make-up, and all were calculated on (110). Barriers for electrons missed by 0.34 on average, their changes were no better than predicting none, and the gaps weren't scored.", "properties": {"barrier for holes": {"bar": "missed, with values 0.38 eV off on average against a bar of 0.34, though its error in a change is 0.17 where predicting no change has 0.49", "least_change_taken_as_resolved": "0.65 eV"}}, "failed": {"barrier for electrons": "an error in a change of 0.34 eV, against a bar of 0.17 and 0.33 for predicting no change"}}, "limits": "The atoms are at rest and the interfaces abrupt. Each layer is taken as coherent and uniform, whether or not it could be grown so. This method's gaps are mostly too small, by up to about 0.3 eV in cubic III–V compounds, 0.5 in cubic II–VI ones and 0.9 in ZnO, so it can close a narrow gap that is really open. Real interfaces between families mix and dope each other, which is left out. Against the centre of the top levels in cells of 256 atoms, in r²SCAN without spin–orbit coupling, an alloy's valence edge was mostly within 0.04 eV, but up to 0.12 too low in alloys of very unlike anions, whose highest, partly localised level lay up to 0.18 above it. The small cell also mixes the valleys, so the conduction edge can lie 0.3 eV above the cell's lowest level, and is then uncertain by about 0.1.", "definition": "A barrier is the step in energy that a carrier meets in passing from the first layer into the second, as the mean of the superlattice's two interfaces. For electrons it is the second layer's conduction edge less the first's, and for holes the first layer's valence edge less the second's.", "barriers_eV": {"HSE06": {"electrons": -0.339, "holes": 0.94}, "HSE06 with spin–orbit coupling": {"electrons": -0.339, "holes": 0.997}}, "alignment_as_calculated": "of type II, with electrons in the second layer and holes in the first, whose edges lie 0.25 eV apart (within the method's error of touching), though its smaller barrier is near enough to zero for the method's error to change the type", "first_layer": {"material": "GaSb", "cell": "four atoms", "unstrained_a_by_Vegards_law_A": 6.109, "mean_strain_in_plane_percent": 0.0, "strain_along_growth_axis_percent": 0.0, "mean_tensile_stress_in_plane_GPa": -0.1, "mean_bond_lengths_A": {"Ga–Sb": 2.645}, "band_gap_eV": {"HSE06": 0.815, "HSE06 with spin–orbit coupling": 0.593}, "HSE06_valleys_above_conduction_edge_eV": {"Γ": [-0.0], "L": [0.19, 0.19, 0.19, 0.19], "Δ": [0.55, 0.55, 0.55], "X": [0.6, 0.6, 0.6]}, "r2SCAN_splitting_of_top_two_valence_bands_eV": 0.0, "structure_before_relaxing": {"cell_A": [[4.32, 0.0, 0.0], [0.0, 6.109, 0.0], [0.0, 0.0, 4.32]], "symbols": ["Ga", "Sb", "Ga", "Sb"], "positions_A": [[0.0, 0.0, 1.08], [0.0, 1.527, 3.24], [2.16, 3.054, 3.24], [2.16, 4.582, 1.08]]}, "structure_after_relaxing": {"cell_A": [[4.32, 0.0, 0.0], [0.0, 6.109, 0.0], [0.0, 0.0, 4.32]], "symbols": ["Ga", "Sb", "Ga", "Sb"], "positions_A": [[0.0, 0.0, 1.08], [0.0, 1.527, 3.24], [2.16, 3.054, 3.24], [2.16, 4.582, 1.08]]}}, "second_layer": {"material": "CdS0.4375Te0.5625", "cell": "one special quasirandom structure of 32 atoms", "unstrained_a_by_Vegards_law_A": 6.237, "mean_strain_in_plane_percent": -2.05, "strain_along_growth_axis_percent": 1.97, "mean_tensile_stress_in_plane_GPa": -1.3, "mean_bond_lengths_A": {"Cd–S": 2.553, "Cd–Te": 2.796}, "band_gap_eV": {"HSE06": 1.416, "HSE06 with spin–orbit coupling": 1.251}, "HSE06_valleys_above_conduction_edge_eV": {"Γ": [0.0], "L": [1.59, 1.59, 1.28, 1.29], "X": [1.97, 1.97, 1.68], "Δ": [2.07, 2.07, 1.8]}, "splitting_of_top_two_valence_bands_from_its_parents_under_this_strain_eV": 0.11, "small_cells_own_highest_level_above_the_valence_edge_eV": 0.084, "structure_before_relaxing": {"cell_A": [[8.639, 0.0, 0.0], [0.0, 12.218, 0.0], [0.0, 0.0, 8.931]], "symbols": ["Cd", "S", "Cd", "S", "Cd", "Te", "Cd", "Te", "Cd", "S", "Cd", "S", "Cd", "Te", "Cd", "S", "Cd", "Te", "Cd", "Te", "Cd", "Te", "Cd", "Te", "Cd", "S", "Cd", "S", "Cd", "Te", "Cd", "Te"], "positions_A": [[0.0, 0.0, 1.116], [0.0, 1.527, 3.349], [2.16, 3.054, 3.349], [2.16, 4.582, 1.116], [0.0, 0.0, 5.582], [0.0, 1.527, 7.815], [2.16, 3.054, 7.815], [2.16, 4.582, 5.582], [0.0, 6.109, 1.116], [0.0, 7.636, 3.349], [2.16, 9.164, 3.349], [2.16, 10.691, 1.116], [0.0, 6.109, 5.582], [0.0, 7.636, 7.815], [2.16, 9.164, 7.815], [2.16, 10.691, 5.582], [4.32, 0.0, 1.116], [4.32, 1.527, 3.349], [6.48, 3.054, 3.349], [6.48, 4.582, 1.116], [4.32, 0.0, 5.582], [4.32, 1.527, 7.815], [6.48, 3.054, 7.815], [6.48, 4.582, 5.582], [4.32, 6.109, 1.116], [4.32, 7.636, 3.349], [6.48, 9.164, 3.349], [6.48, 10.691, 1.116], [4.32, 6.109, 5.582], [4.32, 7.636, 7.815], [6.48, 9.164, 7.815], [6.48, 10.691, 5.582]]}, "structure_after_relaxing": {"cell_A": [[8.639, 0.0, 0.0], [0.0, 12.218, 0.0], [0.0, 0.0, 8.994]], "symbols": ["Cd", "S", "Cd", "S", "Cd", "Te", "Cd", "Te", "Cd", "S", "Cd", "S", "Cd", "Te", "Cd", "S", "Cd", "Te", "Cd", "Te", "Cd", "Te", "Cd", "Te", "Cd", "S", "Cd", "S", "Cd", "Te", "Cd", "Te"], "positions_A": [[0.017, -0.163, 1.278], [0.077, 1.388, 3.31], [2.013, 3.041, 3.21], [2.135, 4.611, 1.214], [0.16, 0.014, 5.454], [0.06, 1.39, 7.914], [2.145, 3.259, 8.051], [2.139, 4.583, 5.557], [0.154, 6.192, 1.292], [0.056, 7.742, 3.307], [2.162, 9.207, 3.358], [2.126, 10.604, 1.197], [0.011, 6.377, 5.445], [0.056, 7.673, 7.918], [2.138, 9.5, 7.862], [2.112, 10.594, 5.536], [4.317, -0.31, 1.152], [4.267, 1.417, 3.319], [6.648, 2.841, 3.372], [6.495, 4.608, 1.211], [4.149, -0.125, 5.612], [4.26, 1.412, 7.933], [6.49, 3.087, 7.865], [6.498, 4.61, 5.531], [4.158, 6.153, 1.299], [4.261, 7.733, 3.304], [6.474, 9.021, 3.217], [6.521, 10.628, 1.233], [4.306, 6.339, 5.434], [4.263, 7.685, 7.917], [6.496, 9.336, 8.051], [6.512, 10.605, 5.548]]}}, "superlattice_before_relaxing": {"cell_A": [[8.639, 0.0, 0.0], [0.0, 12.218, 0.0], [0.0, 0.0, 35.267]], "symbols": ["Ga", "Sb", "Ga", "Sb", "Ga", "Sb", "Ga", "Sb", "Ga", "Sb", "Ga", "Sb", "Ga", "Sb", "Ga", "Sb", "Ga", "Sb", "Ga", "Sb", "Ga", "Sb", "Ga", "Sb", "Ga", "Sb", "Ga", "Sb", "Ga", "Sb", "Ga", "Sb", "Ga", "Sb", "Ga", "Sb", "Ga", "Sb", "Ga", "Sb", "Ga", "Sb", "Ga", "Sb", "Ga", "Sb", "Ga", "Sb", "Ga", "Sb", "Ga", "Sb", "Ga", "Sb", "Ga", "Sb", "Ga", "Sb", "Ga", "Sb", "Ga", "Sb", "Ga", "Sb", "Cd", "S", "Cd", "S", "Cd", "Te", "Cd", "Te", "Cd", "S", "Cd", "S", "Cd", "Te", "Cd", "S", "Cd", "Te", "Cd", "Te", "Cd", "Te", "Cd", "Te", "Cd", "S", "Cd", "S", "Cd", "Te", "Cd", "Te", "Cd", "S", "Cd", "S", "Cd", "Te", "Cd", "Te", "Cd", "S", "Cd", "S", "Cd", "Te", "Cd", "S", "Cd", "Te", "Cd", "Te", "Cd", "Te", "Cd", "Te", "Cd", "S", "Cd", "S", "Cd", "Te", "Cd", "Te"], "positions_A": [[0.0, -0.0, 1.08], [0.0, 1.527, 3.24], [2.16, 3.054, 3.24], [2.16, 4.582, 1.08], [0.0, -0.0, 5.4], [0.0, 1.527, 7.56], [2.16, 3.054, 7.56], [2.16, 4.582, 5.4], [0.0, -0.0, 9.719], [0.0, 1.527, 11.879], [2.16, 3.054, 11.879], [2.16, 4.582, 9.719], [0.0, -0.0, 14.039], [0.0, 1.527, 16.199], [2.16, 3.054, 16.199], [2.16, 4.582, 14.039], [0.0, 6.109, 1.08], [0.0, 7.636, 3.24], [2.16, 9.164, 3.24], [2.16, 10.691, 1.08], [0.0, 6.109, 5.4], [0.0, 7.636, 7.56], [2.16, 9.164, 7.56], [2.16, 10.691, 5.4], [0.0, 6.109, 9.719], [0.0, 7.636, 11.879], [2.16, 9.164, 11.879], [2.16, 10.691, 9.719], [0.0, 6.109, 14.039], [0.0, 7.636, 16.199], [2.16, 9.164, 16.199], [2.16, 10.691, 14.039], [4.32, -0.0, 1.08], [4.32, 1.527, 3.24], [6.48, 3.054, 3.24], [6.48, 4.582, 1.08], [4.32, -0.0, 5.4], [4.32, 1.527, 7.56], [6.48, 3.054, 7.56], [6.48, 4.582, 5.4], [4.32, -0.0, 9.719], [4.32, 1.527, 11.879], [6.48, 3.054, 11.879], [6.48, 4.582, 9.719], [4.32, -0.0, 14.039], [4.32, 1.527, 16.199], [6.48, 3.054, 16.199], [6.48, 4.582, 14.039], [4.32, 6.109, 1.08], [4.32, 7.636, 3.24], [6.48, 9.164, 3.24], [6.48, 10.691, 1.08], [4.32, 6.109, 5.4], [4.32, 7.636, 7.56], [6.48, 9.164, 7.56], [6.48, 10.691, 5.4], [4.32, 6.109, 9.719], [4.32, 7.636, 11.879], [6.48, 9.164, 11.879], [6.48, 10.691, 9.719], [4.32, 6.109, 14.039], [4.32, 7.636, 16.199], [6.48, 9.164, 16.199], [6.48, 10.691, 14.039], [0.017, 12.055, 18.556], [0.077, 1.388, 20.589], [2.013, 3.041, 20.488], [2.135, 4.611, 18.493], [0.16, 0.014, 22.733], [0.06, 1.39, 25.193], [2.145, 3.259, 25.33], [2.139, 4.583, 22.836], [0.154, 6.192, 18.571], [0.056, 7.742, 20.586], [2.162, 9.207, 20.637], [2.126, 10.604, 18.476], [0.011, 6.377, 22.723], [0.056, 7.673, 25.197], [2.138, 9.5, 25.141], [2.112, 10.594, 22.815], [4.317, 11.908, 18.431], [4.267, 1.417, 20.598], [6.648, 2.841, 20.65], [6.495, 4.608, 18.49], [4.149, 12.093, 22.891], [4.26, 1.412, 25.212], [6.49, 3.087, 25.144], [6.498, 4.61, 22.81], [4.158, 6.153, 18.578], [4.261, 7.733, 20.583], [6.474, 9.021, 20.496], [6.521, 10.628, 18.512], [4.306, 6.339, 22.713], [4.263, 7.685, 25.196], [6.496, 9.336, 25.33], [6.512, 10.605, 22.827], [0.017, 12.055, 27.55], [0.077, 1.388, 29.583], [2.013, 3.041, 29.482], [2.135, 4.611, 27.487], [0.16, 0.014, 31.727], [0.06, 1.39, 34.187], [2.145, 3.259, 34.324], [2.139, 4.583, 31.83], [0.154, 6.192, 27.565], [0.056, 7.742, 29.579], [2.162, 9.207, 29.631], [2.126, 10.604, 27.469], [0.011, 6.377, 31.717], [0.056, 7.673, 34.191], [2.138, 9.5, 34.135], [2.112, 10.594, 31.809], [4.317, 11.908, 27.425], [4.267, 1.417, 29.592], [6.648, 2.841, 29.644], [6.495, 4.608, 27.484], [4.149, 12.093, 31.885], [4.26, 1.412, 34.206], [6.49, 3.087, 34.138], [6.498, 4.61, 31.804], [4.158, 6.153, 27.571], [4.261, 7.733, 29.576], [6.474, 9.021, 29.49], [6.521, 10.628, 27.506], [4.306, 6.339, 31.707], [4.263, 7.685, 34.19], [6.496, 9.336, 34.324], [6.512, 10.605, 31.821]]}, "superlattice_after_relaxing": {"cell_A": [[8.639, 0.0, 0.0], [0.0, 12.218, 0.0], [0.0, 0.0, 35.267]], "symbols": ["Ga", "Sb", "Ga", "Sb", "Ga", "Sb", "Ga", "Sb", "Ga", "Sb", "Ga", "Sb", "Ga", "Sb", "Ga", "Sb", "Ga", "Sb", "Ga", "Sb", "Ga", "Sb", "Ga", "Sb", "Ga", "Sb", "Ga", "Sb", "Ga", "Sb", "Ga", "Sb", "Ga", "Sb", "Ga", "Sb", "Ga", "Sb", "Ga", "Sb", "Ga", "Sb", "Ga", "Sb", "Ga", "Sb", "Ga", "Sb", "Ga", "Sb", "Ga", "Sb", "Ga", "Sb", "Ga", "Sb", "Ga", "Sb", "Ga", "Sb", "Ga", "Sb", "Ga", "Sb", "Cd", "S", "Cd", "S", "Cd", "Te", "Cd", "Te", "Cd", "S", "Cd", "S", "Cd", "Te", "Cd", "S", "Cd", "Te", "Cd", "Te", "Cd", "Te", "Cd", "Te", "Cd", "S", "Cd", "S", "Cd", "Te", "Cd", "Te", "Cd", "S", "Cd", "S", "Cd", "Te", "Cd", "Te", "Cd", "S", "Cd", "S", "Cd", "Te", "Cd", "S", "Cd", "Te", "Cd", "Te", "Cd", "Te", "Cd", "Te", "Cd", "S", "Cd", "S", "Cd", "Te", "Cd", "Te"], "positions_A": [[0.008, 0.092, 1.223], [-0.003, 1.729, 3.299], [2.159, 3.244, 3.356], [2.162, 4.709, 1.179], [-0.001, 0.181, 5.453], [0.002, 1.705, 7.623], [2.159, 3.237, 7.671], [2.158, 4.766, 5.511], [0.001, 0.181, 9.786], [-0.003, 1.719, 11.937], [2.161, 3.24, 11.997], [2.158, 4.769, 9.83], [0.008, 0.196, 14.09], [0.014, 1.633, 16.289], [2.155, 3.185, 16.318], [2.164, 4.763, 14.175], [0.009, 6.194, 1.235], [-0.004, 7.825, 3.311], [2.159, 9.337, 3.317], [2.163, 10.825, 1.147], [-0.001, 6.29, 5.467], [0.001, 7.825, 7.624], [2.158, 9.353, 7.646], [2.158, 10.87, 5.475], [-0.0, 6.297, 9.777], [-0.004, 7.811, 11.942], [2.159, 9.333, 11.992], [2.158, 10.865, 9.821], [0.004, 6.291, 14.099], [0.021, 7.795, 16.25], [2.154, 9.315, 16.278], [2.164, 10.89, 14.139], [4.309, 0.103, 1.258], [4.32, 1.731, 3.324], [6.477, 3.254, 3.337], [6.476, 4.725, 1.163], [4.319, 0.177, 5.462], [4.316, 1.705, 7.621], [6.479, 3.228, 7.646], [6.479, 4.765, 5.497], [4.317, 0.174, 9.771], [4.322, 1.72, 11.907], [6.479, 3.25, 11.953], [6.48, 4.771, 9.793], [4.312, 0.209, 14.054], [4.3, 1.63, 16.251], [6.478, 3.103, 16.179], [6.475, 4.767, 14.124], [4.31, 6.21, 1.198], [4.322, 7.824, 3.295], [6.479, 9.352, 3.356], [6.473, 10.846, 1.202], [4.319, 6.291, 5.459], [4.317, 7.824, 7.622], [6.48, 9.348, 7.673], [6.479, 10.871, 5.512], [4.319, 6.297, 9.782], [4.323, 7.813, 11.95], [6.48, 9.347, 12.008], [6.48, 10.871, 9.835], [4.316, 6.309, 14.123], [4.302, 7.796, 16.296], [6.49, 9.276, 16.287], [6.475, 10.892, 14.168], [0.004, 11.994, 18.359], [0.087, 1.183, 20.526], [2.024, 2.84, 20.362], [2.134, 4.427, 18.343], [0.161, -0.17, 22.676], [0.056, 1.215, 25.122], [2.143, 3.083, 25.208], [2.141, 4.394, 22.706], [0.158, 6.1, 18.418], [0.06, 7.572, 20.521], [2.164, 9.046, 20.551], [2.134, 10.468, 18.351], [0.016, 6.193, 22.649], [0.056, 7.475, 25.132], [2.137, 9.303, 25.06], [2.118, 10.415, 22.74], [4.326, 11.861, 18.195], [4.264, 1.19, 20.523], [6.647, 2.615, 20.578], [6.495, 4.462, 18.455], [4.158, 11.912, 22.846], [4.263, 1.238, 25.159], [6.49, 2.917, 25.05], [6.496, 4.428, 22.71], [4.151, 6.055, 18.453], [4.259, 7.565, 20.535], [6.475, 8.852, 20.369], [6.512, 10.457, 18.329], [4.301, 6.161, 22.654], [4.268, 7.498, 25.131], [6.503, 9.148, 25.218], [6.515, 10.421, 22.715], [0.014, 11.876, 27.474], [0.08, 1.186, 29.526], [2.018, 2.837, 29.35], [2.135, 4.423, 27.372], [0.151, -0.191, 31.684], [0.018, 1.318, 34.102], [2.145, 3.147, 34.184], [2.124, 4.413, 31.669], [0.144, 5.998, 27.508], [0.056, 7.561, 29.517], [2.163, 9.033, 29.529], [2.13, 10.432, 27.378], [-0.004, 6.198, 31.667], [0.031, 7.507, 34.175], [2.148, 9.351, 34.071], [2.115, 10.4, 31.722], [4.319, 11.751, 27.387], [4.262, 1.205, 29.599], [6.646, 2.633, 29.578], [6.493, 4.401, 27.417], [4.169, 11.872, 31.913], [4.304, 1.341, 34.173], [6.495, 3.112, 34.202], [6.504, 4.419, 31.728], [4.164, 5.961, 27.499], [4.261, 7.549, 29.498], [6.474, 8.835, 29.365], [6.517, 10.449, 27.392], [4.312, 6.125, 31.614], [4.281, 7.502, 34.112], [6.478, 9.221, 34.262], [6.52, 10.39, 31.711]]}, "run_times": ["r²SCAN+rVV10 relaxation of a strained layer in VASP, 2 runs (4 to 32 atoms): 118 to 1,825 s each on 16 vCPUs (AMD EPYC).", "r²SCAN and HSE06 levels of a strained layer in VASP, 2 runs (4 to 32 atoms): 167 to 3,048 s each on 16 vCPUs (AMD EPYC, Intel Xeon).", "r²SCAN levels of a strained layer, without and with spin–orbit coupling, in VASP, 2 runs (4 to 32 atoms): 142 to 921 s each on 16 vCPUs (AMD EPYC).", "r²SCAN relaxation of the superlattice in VASP (128 atoms): 3,894 s on 60 vCPUs (Intel Xeon)."]}